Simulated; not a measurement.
{"formula": "Y3CoGa3Ge2", "space_group": "P-62m", "property": "plasma frequency and Fermi velocity", "method": {"name": "r²SCAN", "program": "The DFT code and BoltzTraP2 26.3.1", "known_error": "In our tests on 28 metals, its plasma frequencies missed the measured ones by 13% in the median and were mostly too high, most of all in the magnets Fe and FeSn, at 1.7 and 2.6 times the measured."}, "notes": ["BoltzTraP2 interpolated the bands from 360 irreducible k-points. The sums over the Fermi surface are at 300 K, without spin–orbit coupling. The plasma frequency is Drude's, unscreened. All electrons are taken to have one mean free path λ, which isn't calculated. Correlations that make electrons heavier are left out.", "These are the figures of the magnetic order that is given, and can change much with that order.", "The remaining notes are on the crystal's structure and ground state.", "r²SCAN puts the magnetic metals Cr, Fe and Co too low in energy beside many of their compounds, so one that has been made can seem unstable, most of all where that element is among its competing phases."], "caution": "The crystal's structure or ground state is in some doubt; see the notes after the results.", "structure": {"cell": {"a": 6.935, "c": 4.12}, "sites": [["Y", "3f", 0.3987, 0, 0], ["Co", "1a", 0, 0, 0], ["Ga", "3g", 0.7734, 0, 0.5], ["Ge", "2d", "1/3", "2/3", 0.5]], "relaxed_in": "r²SCAN", "starting_structure": "a calculated one from the Alexandria database"}, "values": {"plasma_frequency_eV": 2.74, "rms_fermi_velocity_1e5_m_per_s": 4.68, "resistivity_times_mean_free_path_1e-16_ohm_m2": 32.0, "lowest_plasma_frequency_eV": 2.61, "highest_plasma_frequency_eV": 3.0, "resistivity_times_mean_free_path_along_best_axis_1e-16_ohm_m2": 27.2, "resistivity_times_mean_free_path_along_worst_axis_1e-16_ohm_m2": 35.1}, "ground_state": {"method": "r²SCAN", "program": "dft", "energy_above_hull_meV_per_atom": 22, "magnetic_order": "antiferromagnetic", "kind_of_order_is_decided_in_this_method": false}, "notes_on_the_results": {"notes": ["The plasma frequency is 2.61 eV in the ab plane and 3.00 along c, with a root mean square of 2.74. On their own k-mesh, these sums have 0.25 states per eV and atom at the Fermi level.", "The resistivity times λ is 35.1 × 10⁻¹⁶ Ω m² in the ab plane and 27.2 along c, with a harmonic mean of 32.0.", "The remaining notes are on the crystal's structure and ground state.", "The magnetic order is undecided, since the lowest states are too close to rank with confidence. DFT often gives a metal weak moments that the real one lacks, so this one's may not be real."]}, "run_times": {"this_property": ["r²SCAN single point with band energies, 7 runs (18 atoms, 294 k-points, spin-polarised): from 36 s (bands at 32 k-points) to 2.9 min (bands at 320 k-points) on 16 vCPUs (AMD EPYC), summing to 12 min.", "BoltzTraP2, band interpolation and Boltzmann transport, 4 runs (18 atoms): from 3 s (16 bands, 32 irreducible k-points) to 9 s (18 bands, 360 irreducible k-points) on 4 vCPUs (AMD EPYC), summing to 20 s.", "Together these used 3.3 vCPU-hours."]}}